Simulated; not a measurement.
{"formula": "K3LiPu2S6", "space_group": "C2/m", "property": "electric field gradients and quadrupole couplings", "method": {"name": "r²SCAN+rVV10", "program": "dft", "known_error": "In our tests on 74 crystals, none a known magnet or with a U, 83 quadrupole couplings lay typically 10% from the measured ones, but small ones can be far off, and in four salts with nearly degenerate d orbitals Fe's Mössbauer splittings were mostly 1.6 to 3 times too large."}, "notes": ["The gradients are for atoms at rest. Vzz is the tensor's principal value of largest size. A coupling is the size of eQVzz/h, for the isotope's tabulated quadrupole moment Q (Stone, IAEA, INDC(NDS)-0833, 2021). A site's number counts its element's sites in the structure's order.", "Spin–orbit coupling is left out, which can move the gradients at and beside Pu. In our tests it moved some heavy elements' by next to nothing, and Bi's in Bi₂Se₃ by over half.", "The gradients are those of the magnetic state, whose order, uneven filling of the orbitals or slight distortion can give a site a gradient or an asymmetry that the structure's symmetry forbids. Where it makes a site's atoms differ, the largest is given. An NQR line leaves out the hyperfine field of that order, which would split it.", "The remaining notes are on the crystal's structure and ground state.", "A partly filled 5f shell has several states in r²SCAN, and a calculation can end in one that is up to 0.1 eV per atom above the lowest, with another gap and another ranking of the magnetic orders.", "r²SCAN puts the filled 5f levels of plutonium too high and the empty ones too low, so the real gap may be much wider than r²SCAN's.", "r²SCAN+rVV10 can choose the wrong magnetic order, or give one to a crystal that really has none."], "caution": "Some of these results are doubtful; see the notes after them.", "values": {"sites": {"K1": {"Vzz_1e21_V_per_m2": -2.3, "asymmetry": 0.06, "isotope": "39K", "quadrupole_coupling_size_MHz": 3.35, "highest_NQR_line_MHz": 1.68}, "K2": {"Vzz_1e21_V_per_m2": -2.03, "asymmetry": 0.1, "isotope": "39K", "quadrupole_coupling_size_MHz": 2.96, "highest_NQR_line_MHz": 1.48}, "Li": {"Vzz_1e21_V_per_m2": 0.039, "asymmetry": 0.58, "Vzz_axis": "at 73° to its shortest bond (to S)", "isotope": "7Li", "quadrupole_coupling_size_MHz": 0.038, "highest_NQR_line_MHz": 0.02}, "Pu": {"Vzz_1e21_V_per_m2": null}, "S1": {"Vzz_1e21_V_per_m2": 1.07, "asymmetry": 0.87, "isotope": "33S", "quadrupole_coupling_size_MHz": 1.79, "highest_NQR_line_MHz": 1.0}, "S2": {"Vzz_1e21_V_per_m2": -0.75, "asymmetry": 0.39, "isotope": "33S", "quadrupole_coupling_size_MHz": 1.26, "highest_NQR_line_MHz": 0.647}}}, "structure": {"cell": {"a": 6.922, "b": 12.177, "c": 7.563, "beta": 108.02}, "sites": [["K", "2a", 0, 0, 0], ["K", "4g", 0, 0.3412, 0], ["Li", "2d", 0, 0.5, 0.5], ["Pu", "4h", 0, 0.1669, 0.5], ["S", "4i", 0.2208, 0, 0.6977], ["S", "8j", 0.2412, 0.3254, 0.7032]], "relaxed_in": "r²SCAN+rVV10", "starting_structure": "a calculated one from the Alexandria database"}, "ground_state": {"method": "r²SCAN+rVV10", "program": "dft", "energy_above_hull_meV_per_atom": 7, "magnetic_order": "ferromagnetic", "kind_of_order_is_decided_in_this_method": false}, "notes_on_the_results": {"notes": ["In 10²¹ V/m², Vzz comes out as +17.8 (asymmetry 0.87) at Pu. That isn't given as a value, since the f shell may be partly filled, and this calculation can't be relied on for which of its orbitals are filled.", "Where the asymmetry is near 1, Vzz's sign and axis say little.", "The remaining notes are on the crystal's structure and ground state.", "The ground state's moments on plutonium are the spins alone, without the orbital moments that spin–orbit coupling brings. The real moments on plutonium, and their order, may be quite different, or they may vanish.", "The magnetic order is undecided, since the lowest states are too close to rank with confidence."]}, "run_times": {"this_property": ["r²SCAN+rVV10 single point with electric field gradients (12 atoms, 160 k-points, spin-polarised): 43 s on 16 vCPUs (AMD EPYC)."]}}